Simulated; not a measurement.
{"material": "amorphous Fe₆₄Ni₂₁B₁₅", "nominal_atomic_percent": {"B": 15.0, "Fe": 64.0, "Ni": 21.0}, "how_its_cells_were_made": "The learned potential PET-OMat-S 1.0 cooled 4 melts of about 101 atoms (starting temperature 2600 to 3200 K) at 72 to 88 K/ps, with its pressure corrected to DFT's, to 45% of their starting temperature, and then to 300 K in a few ps. VASP, in r²SCAN at one k-point, with collinear spin from a ferromagnetic start, then relaxed each glass's atoms and volume at 0 K. So fast a quench leaves more disorder than a real glass has, and the composition may really crystallise or unmix.", "cell": "Number 4 of 4. One cell's values scatter about the glass's.", "atoms_in_the_cell": {"B": 14, "Fe": 63, "Ni": 21}, "structure": {"method": "A learned potential's quench, relaxed in r²SCAN by VASP.", "cubic_cell_side_angstrom": 10.188, "positions_angstrom": {"B": [[2.63, 1.05, 2.11], [5.51, 2.5, 2.75], [9.39, 2.14, 4.7], [3.12, 4.77, 8.38], [1.32, 6.59, 0.39], [1.68, 0.58, 5.21], [0.62, 6.29, 1.97], [8.54, 4.07, 2.0], [4.44, 10.14, 7.16], [7.86, 10.06, 3.89], [2.15, 4.03, 3.88], [9.45, 6.3, 4.61], [7.96, 2.23, 9.46], [5.95, 6.52, 0.53]], "Fe": [[4.76, 5.29, 9.56], [2.07, 8.6, 10.19], [7.06, 1.98, 4.27], [0.46, 4.08, 2.4], [1.21, 2.01, 3.67], [8.83, 5.73, 6.61], [4.23, 6.24, 7.28], [0.05, 8.05, 3.34], [3.21, 3.0, 2.53], [2.21, 7.61, 2.31], [0.47, 7.2, 5.95], [4.62, 1.54, 1.0], [6.64, 0.64, 9.89], [3.65, 5.71, 3.31], [5.9, 3.17, 9.57], [0.39, 7.15, 8.6], [4.57, 3.66, 7.18], [0.49, 9.48, 6.41], [8.58, 3.03, 6.38], [2.9, 2.36, 5.34], [0.4, 1.7, 6.35], [9.23, 0.87, 0.3], [4.18, 1.01, 3.64], [2.42, 0.63, 7.53], [4.47, 8.37, 3.48], [2.45, 5.07, 1.42], [2.76, 7.46, 5.14], [0.84, 10.17, 1.68], [2.81, 6.62, 9.19], [6.77, 2.17, 7.59], [4.55, 1.44, 8.51], [7.16, 2.43, 1.36], [1.34, 2.39, 1.02], [0.67, 1.97, 8.89], [2.2, 3.15, 7.48], [5.91, 6.3, 2.55], [6.65, 4.16, 5.67], [8.18, 0.51, 5.9], [6.45, 9.77, 7.68], [6.99, 8.21, 3.28], [5.24, 1.54, 5.94], [6.24, 0.39, 2.57], [6.0, 7.6, 8.92], [8.83, 6.06, 2.62], [5.85, 8.77, 1.01], [9.58, 5.61, 0.33], [6.08, 9.61, 5.04], [10.13, 4.1, 7.87], [6.78, 7.3, 6.52], [3.37, 3.23, 9.81], [8.89, 4.14, 4.21], [1.35, 4.54, 9.62], [4.95, 4.2, 1.5], [1.69, 5.67, 7.18], [6.4, 5.21, 7.78], [4.23, 9.22, 9.16], [8.6, 8.3, 5.12], [5.15, 6.23, 5.01], [7.74, 7.34, 0.99], [10.04, 8.05, 0.85], [8.67, 8.49, 7.51], [0.69, 3.93, 5.44], [9.17, 1.97, 2.58]], "Ni": [[4.07, 7.14, 1.0], [4.71, 8.3, 6.58], [9.92, 0.15, 4.19], [2.12, 9.67, 3.58], [8.72, 0.79, 8.14], [4.8, 3.6, 4.33], [7.2, 4.91, 0.61], [7.44, 6.13, 4.54], [8.53, 9.65, 2.02], [2.38, 8.32, 7.46], [9.36, 3.28, 0.34], [1.17, 5.88, 3.92], [3.62, 9.57, 1.57], [0.43, 9.64, 8.9], [3.05, 4.86, 5.51], [8.16, 6.53, 8.86], [8.08, 4.06, 8.68], [6.84, 4.19, 3.06], [2.56, 0.76, 9.97], [3.44, 9.89, 5.5], [8.19, 9.04, 9.68]]}}, "density": {"method": "The volume that VASP's r²SCAN gave after the learned potential's quench.", "known_error": "Against 31 measured amorphous metals it was 3% high on average, and its root-mean-square error in a change was 9%.", "g_per_cm3": 7.7}}